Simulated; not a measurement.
{"fragment": "cyclo[C(CH2CH3)(SiI2)CHCHCHCH]", "formula": "SiC7H9I2", "face": "CsCl-type RuSi(110)", "about": "Part of a network of reactions for the thermal atomic layer deposition of RuSi on itself. The slab was cut from the crystal at rev-vdW-DF2's lattice (a = 2.931 Å), and is 6.3 Å thick, with its lowest 50% of atoms held and Ru and Si outermost. In rev-vdW-DF2 it had the lowest surface energy of 8 endings of 5 low-index faces that aren't polar, each in its smallest cell, at chemical potentials midway between those of the film's equilibria with its two neighbouring solids. In rev-vdW-DF2's tests of this slab with Cl, CO and an adatom, a finer k-mesh than the energies' moved an energy of adsorption by up to 0.03 eV (1.5%), a wider cell (where the site was the same) by 0.02 eV (1.1%), and more held layers by 0.04 eV (2.2%), where the percentages are of those energies' mean size. The film is taken to be this form of the crystal, though it may grow in another, or be amorphous.", "method": "Plane-wave PAW DFT. rev-vdW-DF2 made the structures and vibrations, from starts that learned potentials proposed, and r²SCAN+rVV10, optB88-vdW and RPBE are single points on those structures. optB88-vdW is close kin to rev-vdW-DF2, so their agreement shows little, and RPBE has no dispersion, so it binds large fragments too weakly. A star marks what is adsorbed. Each fragment is alone in its cell on a clean face, where a film that grows is crowded and rough. Energies are electronic, with no zero-point energy unless they say so. The slab is Ru56Si56, with its lowest 56 atoms held, in a cell of 1.70 nm² by 27.5 Å, with a dipole correction. Its k-mesh is 2×2 shifted for structures and 3×3 for energies, which are extrapolated from a Gaussian smearing of 0.2 eV. Each energy had a search for lower electronic states. rev-vdW-DF2's also tested for a magnet, and the other methods have spin only where it found one. Free molecules and solids were relaxed in rev-vdW-DF2 too, in cells and meshes of their own, and each method has one cutoff for them and the slab. Atoms count as bonded within 1.22 times the sum of their covalent radii plus 0.1 Å, and hollows of different stacking aren't told apart. Wavenumbers are with the slab held still, so by the reduced mass the stretch of a bond to one of its atoms is too low, by up to about half where that atom is much the lighter.", "search": "The learned potential PET-MAD relaxed 112 starts, which were made by docking it at random sites. It then tried 96 changes to the lowest. Another learned potential relaxed 144 more starts. DFT relaxed 4 of the proposed structures.", "known_errors": ["Against 9 binding energies of H, O and small molecules on Ru, Rh and Ir, derived from measurements, the mean absolute error was 0.33 eV (29% of the mean size) in rev-vdW-DF2, 0.49 (43%) in r²SCAN+rVV10, 0.33 (29%) in optB88-vdW and 0.29 (25%) in RPBE. In rev-vdW-DF2, all of them were too strong. RPBE's error is mostly that of NH₃ and two alkanes, which it binds too weakly or not at all. In rev-vdW-DF2, 7 differences between them of over 0.2 eV (0.61 on average) were 25% off, and 100% had the right sign. So rev-vdW-DF2 missed our pass mark (0.2 eV and 25%, with differences under 50% off and 85% right in sign). Trends between faces are barely tested. No measured case had a halogen, a precursor or a large ligand, or was on Mo or a compound.", "A random 75 early fragments were searched again, about three times as hard and from another seed. In rev-vdW-DF2 that found a state over 0.1 eV lower (3% of a mean formation energy) in 6 of them, by at most 0.8 eV. The larger ones among them had had about 50 to 65 starts on PET-MAD, where later ones have 112."], "first_starts_that_became_something_else_on_PET-MAD": {"cyclo[C(CH2CH3)(SiI)CHCHCHCH]* + I*": 18, "cyclo[C(CH2CH3)CH(SiI2)CHCHCH]*": 14, "(EtCp)* + SiI2*": 5, "[CH3][CH2][C]12[CH][CH][CH][CH]1[Si]2[I]* + I*": 4, "others": 14}, "formation_energy_eV": {"reaction": "7 CH4(g) + SiH4(g) + 2 HI(g) → cyclo[C(CH2CH3)(SiI2)CHCHCHCH]* + 12.5 H2(g)", "rev-vdW-DF2": 3.09, "r²SCAN+rVV10": 3.86, "optB88-vdW": 3.05, "RPBE": 6.33, "range": "3.28 eV, 80% of their mean size (0.81 eV without RPBE)", "signs": "agree"}, "in_rev-vdW-DF2": {"bonded": "Si to 1 Ru; I to 1 Ru (×2)", "bonds_to_the_slab_Å": {"Si9–Ru(s)": [2.32], "I10–Ru(s)": [2.79], "I11–Ru(s)": [2.84]}, "own_bonds_Å": {"C1–C5": 1.53, "C5–C8": 1.53, "C8–Si9": 1.97, "Si9–I10": 2.81, "Si9–I11": 2.66, "C8–C12": 1.49, "C12–C14": 1.37, "C14–C16": 1.45, "C8–C18": 1.49, "C16–C18": 1.36}, "bader_charge_e": 0.09, "bader_charges_e": {"C1": 0.04, "C5": 0.07, "C8": -0.55, "Si9": 1.22, "I10": -0.29, "I11": -0.32, "C12": -0.08, "C14": -0.06, "C16": -0.04, "C18": -0.07}, "work_function_eV": {"clean": 5.13, "with_it": 4.47}, "d_band_centre_of_the_bonded_atoms_when_clean_eV": -1.32, "largest_move_of_a_slab_atom_Å": 0.18, "wavenumbers_cm-1": "30 35 39 54 59 71 81 90 95 106 117 142 149 177 212 231 276 325 373 434 574 586 719 724 771 783 806 847 899 913 947 997 1003 1049 1055 1071 1168 1170 1261 1294 1303 1363 1369 1422 1435 1442 1453 1520 2933 2951 2970 3021 3022 3099 3110 3122 3127", "poses_and_their_eV_above_it_on_the_structures_mesh": [["Si to 1 Ru; I to 1 Ru (×2)", 0.0], ["Si to 1 Ru and 1 Si; I to 1 Ru; C to 1 Ru (×4)", 0.05], ["Si to 1 Ru and 1 Si; I to 1 Ru; C to 1 Ru (×4)", 0.09]], "structure_Å": "C1 0.00 0.00 6.32; H2 -0.52 0.96 6.41; H3 -0.19 -0.58 7.24; H4 1.08 0.20 6.26; C5 -0.49 -0.78 5.09; H6 -1.56 -1.01 5.20; H7 0.04 -1.74 5.03; C8 -0.28 0.02 3.79; Si9 -0.82 -0.97 2.18; I10 0.76 -3.26 2.61; I11 -3.18 -2.05 2.78; C12 1.10 0.39 3.40; H13 1.95 -0.29 3.43; C14 1.12 1.71 3.01; H15 2.00 2.27 2.70; C16 -0.22 2.26 3.16; H17 -0.50 3.28 2.93; C18 -1.05 1.28 3.63; H19 -2.12 1.37 3.84; Ru(s) -1.02 -0.42 -0.06; Ru(s) 1.35 -3.80 -0.07; Ru(s) -3.45 -2.09 -0.05"}, "run_times": ["a search for a fragment's poses with the learned potential PET-MAD (131 atoms): 1,618 s on 16 vCPUs (Intel Xeon).", "relaxations with a learned potential, and not DFT (131 atoms): 23 s on one shared H100.", "rev-vdW-DF2 relaxation of a slab, 5 runs (112 to 131 atoms): 51 to 1,588 s each on 16 vCPUs (AMD EPYC, Intel Xeon).", "rev-vdW-DF2 single point on a slab, with a search for lower electronic states, 4 runs (112 to 131 atoms): 35 to 2,039 s each on 16 vCPUs (AMD EPYC, Intel Xeon).", "r²SCAN+rVV10 single point on a slab, with a search for lower electronic states, 2 runs (112 to 131 atoms): 280 to 827 s each on 16 vCPUs (AMD EPYC, Intel Xeon).", "optB88-vdW single point on a slab, with a search for lower electronic states, 2 runs (112 to 131 atoms): 97 to 192 s each on 16 vCPUs (AMD EPYC, Intel Xeon).", "RPBE single point on a slab, with a search for lower electronic states, 2 runs (112 to 131 atoms): 56 to 263 s each on 16 vCPUs (AMD EPYC, Intel Xeon).", "rev-vdW-DF2 force constants of an adsorbate by finite differences in the DFT code, 4 runs (131 atoms): 744 to 1,317 s each on 16 vCPUs (AMD EPYC, Intel Xeon)."]}